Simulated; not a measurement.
{"material": "amorphous Hf₅₂Al₄₀La₈ oxide", "family": "amorphous high-κ oxides", "design": {"base": "Hf", "second": "Al", "second_percent": 40, "third": "La", "third_percent": 8, "fourth": null, "fourth_percent": 0, "nitrogen": 0}, "nominal_atomic_percent": {"Al": 14.49, "Hf": 18.84, "La": 2.9, "O": 63.77}, "method": "One cell of this glass, which learned potentials quenched from the melt and DFT then relaxed. One cell's values scatter about the glass's. Springs kept the hot anions from pairing. So fast a quench leaves more disorder than a real glass has, and the composition may really crystallise or unmix. VASP then calculated the cells in r²SCAN+rVV10 at one k-point, without spin. A cell counts as relaxed if no force is over 0.15 eV/Å. A learned potential proposes how the ions follow a strain or a field, and directions in which it slides are pinned. That can leave one cell's modulus a fifth too high. The moduli are Voigt's averages, an upper bound. Neighbours are counted within 1.32 times the cation's usual distance to its three nearest anions, and their means are over the cations. The mean bond length averages each kind of bond's median. The formation energy is from the elements' crystals and molecules, whose runs had their own cutoff and k-meshes, with no correction. The electrons' responses are plain r²SCAN's. The spectrum is of independent electrons on a finer mesh, with the empty bands raised by HSE06's shift. Tauc's line is fitted where α is 30,000 to 200,000 per cm, and no gap is given where it ends well below the cells' lowest transitions. The index is at 633 nm, from ε∞ in a finite field, with that spectrum's dispersion.", "check_against_measurements": {"summary": "Against measurements on dense films and bulk glasses of oxides and oxynitrides, this method's mean error, and its root-mean-square error in a change, were: density 1% low and 5% (45 cases); Young's modulus 18% low and 21% (29 cases); index 1% high and 3% (34 cases); dielectric constant κ 3% low and 37% (76 cases); Tauc gap 13% low and 23% (31 cases, and 1 with no value). Over amorphous materials of all sorts, they were 1% high and 2% for 50 bond lengths, and 1% high and 13% for 53 coordination numbers. No formation energy or thermal conductivity was compared.", "properties": {"density": {"bar": "met", "least_change_taken_as_resolved": "12%"}, "Young's modulus": {"bar": "missed, with an error in a change of 21% (23% among films), against a bar of 11% and 64% for predicting no change", "least_change_taken_as_resolved": "26%"}, "refractive index": {"bar": "missed, with an error in a change of 4.1% among films, against a bar of 3.5% and 19% for predicting no change", "least_change_taken_as_resolved": "7%"}, "dielectric constant κ": {"bar": "missed, with an error in a change of 37% (45% among films), against a bar of 15% and 90% for predicting no change", "least_change_taken_as_resolved": "57%"}, "Tauc gap": {"bar": "missed, with an error in a change of 23%, against a bar of 9% and 39% for predicting no change", "least_change_taken_as_resolved": "26%"}, "mean bond length": {"bar": "missed, with an error in a change of 2.7% among films, against a bar of 2% and 22% for predicting no change", "least_change_taken_as_resolved": "4%"}, "mean coordination number": {"bar": "missed, with an error in a change of 13% (15% among films), against a bar of 10% and 69% for predicting no change", "least_change_taken_as_resolved": "17%"}}}, "atoms_in_the_cell": {"Al": 15, "Hf": 19, "La": 3, "O": 65}, "density_g_per_cm3": 7.225, "youngs_modulus_gpa": 153.735, "mean_coordination": 5.973, "mean_bond_length_angstrom": 2.056, "formation_energy_ev_per_atom": -3.543, "static_dielectric_constant": 14.981, "refractive_index": 1.959, "tauc_gap_ev": 5.506, "bulk_modulus_gpa": 118.605, "shear_modulus_gpa": 59.867, "electronic_dielectric_constant": 3.743, "hse06_gap_between_levels_at_gamma_ev": 5.553, "failures": [], "structure_from_the_learned_potential": {"cubic_cell_side_angstrom": 10.668, "positions_angstrom": {"Al": [[3.673, 5.881, 7.494], [4.932, 0.713, 10.146], [1.83, 2.058, 8.812], [1.269, 7.89, 3.389], [1.743, 8.231, 8.79], [2.524, 3.496, 6.711], [7.868, 5.217, 2.357], [2.716, 6.047, 4.88], [7.637, 9.861, 6.308], [10.207, 6.107, 4.437], [5.498, 7.544, 6.124], [4.614, 3.166, 9.05], [5.955, 2.968, 3.239], [6.744, 5.17, 8.153], [5.492, 4.211, 0.569]], "Hf": [[8.549, 7.848, 8.224], [8.105, 8.069, 3.493], [5.197, 7.444, 2.446], [7.503, 2.019, 0.534], [7.755, 9.343, 0.454], [2.784, 9.54, 1.199], [4.875, 8.064, 9.176], [10.645, 1.12, 0.125], [0.471, 8.492, 6.22], [10.484, 7.391, 0.5], [1.805, 0.414, 4.235], [0.121, 5.332, 7.764], [3.901, 10.589, 7.137], [3.051, 5.795, 1.18], [1.175, 3.613, 3.64], [6.467, 1.931, 6.46], [3.02, 2.372, 1.077], [8.293, 4.296, 5.351], [10.477, 4.074, 0.606]], "La": [[5.416, 10.545, 3.722], [9.2, 1.025, 3.483], [10.126, 1.574, 6.895]], "O": [[9.219, 8.433, 1.775], [9.305, 8.572, 9.966], [4.238, 10.0, 9.241], [0.494, 1.99, 4.698], [3.853, 4.101, 7.728], [1.695, 0.591, 0.853], [2.031, 7.84, 4.993], [5.19, 1.684, 8.003], [7.961, 0.751, 7.204], [5.863, 10.596, 6.13], [5.964, 7.887, 4.363], [7.12, 8.168, 6.739], [1.224, 2.795, 10.439], [9.577, 3.95, 6.902], [10.249, 7.911, 4.062], [3.078, 7.0, 8.845], [6.692, 0.246, 10.376], [1.346, 8.724, 10.421], [6.861, 8.238, 9.588], [9.535, 5.596, 1.6], [1.96, 5.613, 6.82], [5.956, 4.364, 9.433], [4.551, 8.648, 7.181], [9.977, 4.292, 4.18], [4.163, 0.467, 1.124], [0.229, 7.498, 8.191], [2.597, 3.998, 5.014], [2.542, 1.654, 7.107], [3.611, 6.237, 3.095], [4.676, 3.321, 2.096], [5.495, 6.434, 7.885], [5.579, 2.374, 10.567], [3.929, 9.028, 2.802], [7.945, 9.887, 4.507], [0.296, 10.313, 5.324], [9.309, 9.235, 6.944], [6.654, 9.167, 2.12], [4.209, 6.305, 5.818], [7.128, 6.783, 2.157], [8.37, 5.886, 8.336], [3.391, 1.826, 9.66], [1.194, 5.826, 3.885], [1.422, 9.638, 2.845], [3.432, 10.617, 5.171], [9.234, 2.727, 10.292], [3.652, 4.158, 10.615], [5.069, 5.863, 1.074], [1.731, 4.286, 1.722], [8.918, 0.381, 0.952], [10.363, 2.525, 1.996], [0.47, 0.865, 8.902], [1.147, 3.464, 7.909], [2.406, 1.951, 3.006], [6.794, 4.038, 6.772], [1.492, 7.237, 1.705], [8.226, 2.298, 5.176], [7.026, 1.661, 2.482], [0.245, 5.643, 9.997], [7.038, 4.261, 3.654], [7.244, 4.028, 1.117], [10.169, 6.468, 6.166], [5.474, 2.14, 4.704], [8.406, 6.185, 4.246], [4.052, 7.99, 0.486], [1.964, 9.361, 7.456]]}}, "structure_relaxed_by_dft": {"cubic_cell_side_angstrom": 10.648, "positions_angstrom": {"Al": [[3.682, 5.864, 7.485], [4.907, 0.68, 10.157], [1.831, 2.044, 8.778], [1.265, 7.877, 3.395], [1.754, 8.236, 8.801], [2.5, 3.526, 6.681], [7.85, 5.142, 2.214], [2.722, 6.032, 4.86], [7.627, 9.853, 6.31], [10.164, 6.128, 4.48], [5.492, 7.544, 6.117], [4.599, 3.124, 9.011], [5.948, 2.968, 3.216], [6.741, 5.154, 8.138], [5.467, 4.177, 0.529]], "Hf": [[8.56, 7.837, 8.21], [8.075, 8.031, 3.552], [5.193, 7.402, 2.439], [7.485, 1.967, 0.505], [7.752, 9.291, 0.469], [2.768, 9.516, 1.221], [4.876, 8.033, 9.178], [10.629, 1.075, 0.101], [0.501, 8.511, 6.23], [10.463, 7.372, 0.519], [1.808, 0.462, 4.243], [0.142, 5.342, 7.758], [3.903, 10.573, 7.126], [3.055, 5.807, 1.121], [1.136, 3.659, 3.6], [6.454, 1.927, 6.426], [3.005, 2.369, 1.078], [8.236, 4.313, 5.325], [10.467, 4.041, 0.563]], "La": [[5.412, 10.503, 3.712], [9.187, 1.033, 3.473], [10.103, 1.604, 6.873]], "O": [[9.182, 8.372, 1.783], [9.31, 8.562, 9.956], [4.208, 9.95, 9.264], [0.476, 2.042, 4.687], [3.849, 4.081, 7.704], [1.69, 0.59, 0.875], [2.039, 7.837, 4.995], [5.16, 1.657, 7.961], [7.938, 0.761, 7.215], [5.862, 10.571, 6.107], [5.946, 7.895, 4.372], [7.103, 8.173, 6.758], [1.227, 2.76, 10.409], [9.58, 3.997, 6.832], [10.213, 7.907, 4.047], [3.069, 6.975, 8.846], [6.666, 0.201, 10.362], [1.342, 8.735, 10.423], [6.86, 8.183, 9.595], [9.503, 5.574, 1.56], [1.985, 5.576, 6.812], [5.941, 4.325, 9.392], [4.553, 8.632, 7.195], [9.903, 4.348, 4.119], [4.153, 0.461, 1.159], [0.243, 7.515, 8.209], [2.583, 4.012, 4.975], [2.524, 1.666, 7.072], [3.594, 6.206, 3.063], [4.678, 3.325, 2.067], [5.487, 6.414, 7.885], [5.557, 2.338, 10.532], [3.915, 8.983, 2.81], [7.929, 9.883, 4.504], [0.299, 10.333, 5.312], [9.3, 9.232, 6.93], [6.623, 9.099, 2.107], [4.214, 6.299, 5.805], [7.134, 6.714, 2.247], [8.363, 5.872, 8.314], [3.376, 1.787, 9.636], [1.171, 5.84, 3.889], [1.428, 9.64, 2.873], [3.431, 10.607, 5.165], [9.227, 2.676, 10.243], [3.632, 4.135, 10.569], [5.087, 5.842, 1.033], [1.706, 4.313, 1.686], [8.9, 0.361, 0.952], [10.34, 2.539, 1.989], [0.484, 0.839, 8.864], [1.132, 3.463, 7.903], [2.378, 1.986, 2.994], [6.774, 4.015, 6.764], [1.488, 7.241, 1.712], [8.198, 2.285, 5.161], [7.004, 1.658, 2.458], [0.275, 5.636, 9.973], [7.074, 4.256, 3.573], [7.233, 3.982, 1.023], [10.264, 6.527, 6.189], [5.46, 2.158, 4.68], [8.333, 6.27, 4.536], [4.011, 7.928, 0.51], [1.99, 9.357, 7.462]]}}, "run_times": ["melt and quench on the learned potential PET-MAD-S 1.6 (with VASP's single points, to correct its pressure), 6 runs (97 to 102 atoms): 8,174 to 13,099 s each on 4 vCPUs (AMD EPYC).", "r²SCAN+rVV10 relaxation in VASP, 6 runs (97 to 102 atoms): 260 to 611 s each on 16 vCPUs (AMD EPYC, Intel Xeon).", "r²SCAN response to a field in VASP, 4 runs (97 to 102 atoms): 1,410 to 2,340 s each on 16 vCPUs (AMD EPYC, Intel Xeon).", "r²SCAN+rVV10 force constants in VASP, 4 runs (97 to 102 atoms): 652 to 970 s each on 16 vCPUs (AMD EPYC).", "r²SCAN+rVV10 elastic constants in VASP, 6 runs (97 to 102 atoms): 1,179 to 2,911 s each on 16 vCPUs (AMD EPYC).", "HSE06 levels in VASP, 4 runs (97 to 102 atoms): 226 to 531 s each on 16 vCPUs (AMD EPYC, Intel Xeon).", "r²SCAN optical spectrum in VASP, 4 runs (97 to 102 atoms): 616 to 1,304 s each on 16 vCPUs (AMD EPYC)."]}